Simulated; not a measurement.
{"formula": "TiMnRhSi", "space_group": "F-43m", "property": "Bader charges", "method": {"name": "r²SCAN, with Bader's analysis of the density", "program": "our DFT code", "known_error": "In our tests on over 100 crystals, our DFT code's and VASP's mean charges of an element differed by 0.01 e in the median, and by about 0.3 e at most, in perchlorates, where our DFT code's match a calculation with all the electrons."}, "notes": ["A Bader charge is not an oxidation state: in a salt it's usually smaller, and in an alloy it also counts how the atoms share the space.", "Our own script averages the atoms' charges, and gives any maximum of the density on a bond between two like atoms of a non-metal or metalloid to those atoms.", "The remaining notes are on the crystal's structure and ground state.", "In an intermetallic compound, boride, carbide or silicide of a transition metal, the gap in r²SCAN can be too wide as well as too narrow."], "structure": {"cell": {"a": 5.856}, "sites": [["Ti", "4a", 0, 0, 0], ["Mn", "4c", 0.25, 0.25, 0.25], ["Rh", "4d", 0.75, 0.75, 0.75], ["Si", "4b", 0.5, 0.5, 0.5]], "relaxed_in": "r²SCAN", "starting_structure": "a calculated one from the Open Quantum Materials Database"}, "values": {"mean_charges_e": {"Ti": 1.4, "Mn": -0.13, "Rh": -1.27, "Si": 0.0}, "mean_basin_volumes_Å3": {"Ti": 8.7, "Mn": 11.9, "Rh": 17.0, "Si": 12.7}}, "ground_state": {"method": "r²SCAN", "program": "our DFT code", "energy_above_hull_meV_per_atom": 65, "magnetic_order": "none"}, "run_times": {"this_property": ["Our DFT code, r²SCAN single point with Bader charges (4 atoms, 9×9×9 k-mesh): 10 s on 4 vCPUs (AMD EPYC)."]}}